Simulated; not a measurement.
{"fragment": "Al(CH3)2ClF", "formula": "AlC2H6ClF", "face": "RuAl(110)", "about": "Part of a network of reactions for the thermal atomic layer deposition of RuAl on itself. The slab was cut from the crystal at rev-vdW-DF2's lattice (a = 2.993 Å), and is 6.3 Å thick, with its lowest 50% of atoms held and Al and Ru outermost. In rev-vdW-DF2 its surface energy is 42% above that of the lowest face that was tried, (100), at chemical potentials midway between those of the film's equilibria with its two neighbouring solids. In rev-vdW-DF2's tests of this slab with Cl, CO and an adatom, a finer k-mesh than the energies' moved an energy of adsorption by up to 0.007 eV (0.4%), a wider cell (where the site was the same) by 0.01 eV (0.6%), and more held layers by 0.05 eV (2.7%), where the percentages are of those energies' mean size. The clean slab has no moment in rev-vdW-DF2, but r²SCAN+rVV10 has a magnetic state that is 1 meV an atom lower, which isn't used.", "method": "Plane-wave PAW DFT. rev-vdW-DF2 made the structures and vibrations, from starts that learned potentials proposed, and r²SCAN+rVV10, optB88-vdW and RPBE are single points on those structures. optB88-vdW is close kin to rev-vdW-DF2, so their agreement shows little, and RPBE has no dispersion, so it binds large fragments too weakly. A star marks what is adsorbed. Each fragment is alone in its cell on a clean face, where a film that grows is crowded and rough. Energies are electronic, with no zero-point energy unless they say so. The slab is Al32Ru32, with its lowest 32 atoms held, in a cell of 1.01 nm² by 25 Å, with a dipole correction. Its k-mesh is 2×2 shifted for structures and 3×3 for energies, which are extrapolated from a Gaussian smearing of 0.2 eV. Each energy had a search for lower electronic states. rev-vdW-DF2's also tested for a magnet, and the other methods have spin only where it found one. Free molecules and solids were relaxed in rev-vdW-DF2 too, in cells and meshes of their own, and each method has one cutoff for them and the slab. Atoms count as bonded within 1.22 times the sum of their covalent radii plus 0.1 Å, and hollows of different stacking aren't told apart. Wavenumbers are with the slab held still, so by the reduced mass the stretch of a bond to one of its atoms is too low, by up to about half where that atom is much the lighter.", "search": "The learned potential PET-MAD relaxed 112 starts, which were made by docking it at random sites. It then tried 96 changes to the lowest. Another learned potential relaxed 144 more starts. DFT relaxed 5 of the proposed structures.", "known_errors": ["Against 9 binding energies of H, O and small molecules on Ru, Rh and Ir, derived from measurements, the mean absolute error was 0.33 eV (29% of the mean size) in rev-vdW-DF2, 0.49 (43%) in r²SCAN+rVV10, 0.33 (29%) in optB88-vdW and 0.29 (25%) in RPBE. In rev-vdW-DF2, all of them were too strong. RPBE's error is mostly that of NH₃ and two alkanes, which it binds too weakly or not at all. In rev-vdW-DF2, 7 differences between them of over 0.2 eV (0.61 on average) were 25% off, and 100% had the right sign. So rev-vdW-DF2 missed our pass mark (0.2 eV and 25%, with differences under 50% off and 85% right in sign). Trends between faces are barely tested. No measured case had a halogen, a precursor or a large ligand, or was on Mo or a compound.", "In all 26 whole reactions that were checked against tabulated enthalpies (of metal halides, carbonyls and RuO₄), all four methods put the way from the gaseous precursor to the film too far uphill, by a mean 1.6 to 1.9 eV a molecule (47% to 57% of the mean size). Their spread doesn't show this error, and how it's shared among the steps is unknown.", "A random 75 early fragments were searched again, about three times as hard and from another seed. In rev-vdW-DF2 that found a state over 0.1 eV lower (3% of a mean formation energy) in 6 of them, by at most 0.8 eV. The larger ones among them had had about 50 to 65 starts on PET-MAD, where later ones have 112."], "first_starts_that_became_something_else_on_PET-MAD": {"Al(CH3)2F* + Cl*": 33, "Al(CH3)F* + CH3* + Cl*": 18, "Al(CH3)2Cl* + F*": 9, "Al(CH3)ClF* + CH3*": 8, "others": 5}, "formation_energy_eV": {"reaction": "Al(solid) + 2 CH4(g) + HCl(g) + HF(g) → Al(CH3)2ClF* + 2 H2(g)", "rev-vdW-DF2": -2.89, "r²SCAN+rVV10": -3.18, "optB88-vdW": -3.07, "RPBE": -1.17, "range": "2.01 eV, 78% of their mean size (0.29 eV without RPBE)", "signs": "agree"}, "in_rev-vdW-DF2": {"bonded": "Al to 2 Al and 1 Ru; C to 2 Ru; H to 1 Ru; Cl to 1 Al and 2 Ru; F to 1 Al", "bonds_to_the_slab_Å": {"Al1–Ru(s)": [2.44], "Al1–Al(s)": [2.85, 2.9], "C6–Ru(s)": [2.27, 2.44], "H8–Ru(s)": [1.87], "Cl10–Ru(s)": [2.53, 2.54], "Cl10–Al(s)": [2.63], "F11–Al(s)": [2.0]}, "own_bonds_Å": {"Al1–C2": 1.95, "Al1–C6": 2.38, "C6–H8": 1.19, "Al1–Cl10": 2.83, "Al1–F11": 1.81}, "bader_charge_e": -0.61, "bader_charges_e": {"Al1": 2.15, "C2": -0.72, "C6": -0.45, "Cl10": -0.63, "F11": -0.94}, "work_function_eV": {"clean": 4.91, "with_it": 4.7}, "d_band_centre_of_the_bonded_atoms_when_clean_eV": -0.83, "largest_move_of_a_slab_atom_Å": 0.24, "wavenumbers_cm-1": "47 77 86 112 118 127 151 166 203 211 215 262 298 330 363 495 657 660 664 727 911 1185 1205 1398 1403 1430 1515 2088 2778 2916 2935 3010 3015", "poses_and_their_eV_above_it_on_the_structures_mesh": [["Al to 2 Al and 1 Ru; C to 2 Ru; H to 1 Ru; Cl to 1 Al and 2 Ru; F to 1 Al", 0.0], ["Al to 1 Al and 1 Ru; C to 2 Ru; H to 1 Ru; Cl to 1 Al and 1 Ru; F to 1 Al", 0.08], ["H to 1 Ru; Cl to 1 Ru; F to 1 Al", 0.14]], "structure_Å": "Al1 0.00 0.00 2.30; C2 -0.20 -0.71 4.11; H3 0.72 -1.21 4.45; H4 -0.45 0.08 4.83; H5 -1.00 -1.46 4.13; C6 2.32 0.36 1.89; H7 1.86 0.67 2.86; H8 2.92 1.38 1.78; H9 3.09 -0.34 2.24; Cl10 -2.78 0.39 1.98; F11 -0.11 1.80 2.17; Al(s) -1.46 -0.57 -0.08; Al(s) 0.07 1.98 0.19; Ru(s) 1.09 -0.47 0.17; Ru(s) 2.71 1.85 -0.01; Ru(s) -2.53 1.92 -0.03; Ru(s) -4.11 -0.50 0.03"}, "run_times": ["a search for a fragment's poses with the learned potential PET-MAD (75 atoms): 720 s on 16 vCPUs (Intel Xeon).", "relaxations with a learned potential, and not DFT (75 atoms): 27 s on one shared H100.", "rev-vdW-DF2 relaxation of a slab, 6 runs (64 to 75 atoms): 22 to 249 s each on 16 vCPUs (AMD EPYC, Intel Xeon).", "rev-vdW-DF2 single point on a slab, with a search for lower electronic states, 4 runs (64 to 75 atoms): 15 to 615 s each on 16 vCPUs (AMD EPYC, Intel Xeon).", "r²SCAN+rVV10 single point on a slab, with a search for lower electronic states, 2 runs (64 to 75 atoms): 112 to 202 s each on 16 vCPUs (AMD EPYC, Intel Xeon).", "optB88-vdW single point on a slab, with a search for lower electronic states, 2 runs (64 to 75 atoms): 29 to 74 s each on 16 vCPUs (AMD EPYC, Intel Xeon).", "RPBE single point on a slab, with a search for lower electronic states, 2 runs (64 to 75 atoms): 24 to 31 s each on 16 vCPUs (AMD EPYC, Intel Xeon).", "rev-vdW-DF2 force constants of an adsorbate by finite differences in the DFT code, 2 runs (75 atoms): 417 to 1,043 s each on 16 vCPUs (Intel Xeon)."]}